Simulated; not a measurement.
{"material": "amorphous Ta₄₈W₂₆Ge₁₇Ti₉ oxide", "nominal_atomic_percent": {"Ge": 4.86, "O": 71.43, "Ta": 13.71, "Ti": 2.57, "W": 7.43}, "how_its_cells_were_made": "The learned potential PET-MAD-S 1.6 cooled 6 melts of about 102 atoms (starting temperature 3900 to 4400 K) at 86 to 96 K/ps, with its pressure corrected to DFT's, to 45% of their starting temperature, and then to 300 K in a few ps. VASP, in r²SCAN+rVV10 without spin, then relaxed each glass's atoms and volume at 0 K. Springs kept the hot anions from pairing. So fast a quench leaves more disorder than a real glass has, and the composition may really crystallise or unmix.", "cell": "Number 3 of 6. One cell's values scatter about the glass's.", "atoms_in_the_cell": {"Ge": 5, "O": 72, "Ta": 14, "Ti": 3, "W": 7}, "structure": {"method": "A learned potential's quench, last relaxed in r²SCAN+rVV10 by our DFT code.", "cubic_cell_side_angstrom": 11.298, "positions_angstrom": {"Ge": [[0.38, 11.1, 9.6], [11.12, 9.66, 5.9], [5.28, 4.02, 9.26], [6.69, 10.21, 1.91], [2.5, 4.83, 10.48]], "O": [[10.06, 7.35, 3.34], [10.47, 1.52, 4.8], [1.12, 8.69, 4.89], [8.63, 8.27, 8.33], [3.29, 0.67, 7.42], [1.91, 4.9, 0.8], [3.68, 9.8, 6.03], [8.76, 7.04, 6.28], [7.28, 0.55, 1.49], [8.91, 4.62, 5.12], [0.59, 0.19, 11.26], [1.35, 3.86, 9.46], [2.66, 7.34, 1.32], [7.64, 9.89, 6.41], [5.11, 3.33, 5.22], [3.38, 4.84, 4.03], [11.29, 8.48, 7.23], [6.62, 5.76, 6.38], [7.86, 6.04, 1.56], [10.28, 5.78, 10.36], [6.17, 5.46, 8.88], [0.93, 11.04, 5.87], [4.29, 10.43, 9.41], [7.3, 3.15, 6.92], [5.41, 1.47, 10.93], [3.7, 7.93, 3.94], [0.46, 6.17, 8.25], [2.72, 2.04, 4.1], [7.5, 2.73, 4.1], [6.72, 8.46, 1.35], [0.38, 9.75, 2.21], [4.85, 6.3, 1.94], [6.17, 7.98, 8.58], [10.36, 5.55, 1.62], [0.04, 3.98, 3.52], [2.81, 8.13, 7.91], [2.9, 1.33, 9.92], [4.02, 3.36, 8.16], [5.22, 10.42, 0.83], [0.57, 1.23, 8.59], [2.71, 10.47, 3.19], [1.56, 10.11, 8.68], [7.83, 6.94, 10.5], [7.65, 0.53, 8.44], [0.72, 1.31, 2.31], [6.9, 3.47, 1.27], [8.49, 9.85, 2.66], [11.25, 6.12, 5.36], [4.68, 8.01, 10.81], [9.83, 8.12, 0.83], [9.57, 1.92, 7.23], [10.08, 10.75, 7.01], [4.18, 4.35, 10.59], [6.65, 2.98, 9.47], [9.0, 5.45, 8.15], [9.17, 2.25, 2.19], [1.49, 6.3, 3.11], [7.05, 7.84, 4.15], [3.18, 0.91, 1.16], [2.53, 6.48, 9.85], [9.57, 3.11, 9.53], [6.34, 10.4, 3.69], [2.62, 9.92, 0.25], [10.07, 10.43, 9.54], [6.5, 5.24, 3.76], [9.82, 9.56, 4.66], [3.78, 3.72, 1.95], [5.39, 1.93, 2.96], [7.43, 9.89, 10.08], [0.88, 8.27, 10.21], [10.76, 4.15, 7.17], [1.38, 2.47, 6.7]], "Ta": [[1.61, 11.1, 1.54], [8.63, 10.1, 8.33], [10.75, 4.46, 9.01], [2.54, 2.15, 8.26], [3.09, 5.54, 2.26], [7.37, 6.62, 7.92], [7.76, 9.5, 4.62], [6.51, 6.72, 2.66], [11.2, 1.27, 6.6], [8.1, 2.31, 8.41], [6.81, 4.11, 5.35], [10.72, 2.3, 3.17], [6.54, 8.34, 10.42], [2.85, 8.1, 11.04]], "Ti": [[11.18, 5.85, 3.41], [10.13, 8.97, 2.66], [3.28, 10.22, 7.91]], "W": [[4.02, 3.05, 3.67], [9.34, 6.47, 0.48], [2.8, 9.27, 4.54], [4.21, 0.29, 11.04], [1.14, 7.81, 8.48], [7.17, 2.19, 2.34], [9.82, 5.59, 6.27]]}}, "density": {"method": "The volume that VASP's r²SCAN+rVV10 gave after the learned potential's quench.", "known_error": "It was 4% from the measured density (root mean square) in 45 oxide glasses and dense films.", "g_per_cm3": 6.31}, "thermal_conductivity": {"method": "Calculated by the harmonic theory of Allen and Feldman, in r²SCAN+rVV10 without spin, by our plane-wave PAW DFT code. That relaxed the cell's atoms again at its volume, to 0.003 eV/Å, and found its force constants by perturbation theory, at 500 eV and Γ. They were interpolated to 4×4×4 wavevectors, with the long-ranged forces of the Born charges. A mode's diffusivity sums its couplings to the others by the heat flux, and we gave that sum's delta function a Gaussian's standard deviation of 1.1 meV, which is four spacings of the lower half of the modes. The modes have Bose–Einstein statistics, and the structure is frozen at every temperature. Anharmonicity, the long free paths of sound waves, any electrons' heat and a film's interfaces are left out.", "known_error": "It usually reads low, and it failed its check on films. For about 55 bulk oxide glasses at room temperature, it gave a median 0.8 of the measured value, and 0.65 to 1.1 for eight in ten. About a quarter of those were measured as diffusivities, which we multiplied by our own heat capacities. For 19 oxide and nitride films the median was 0.8 too, but that range was 0.5 to 1.6, and it predicted the changes between one laboratory's films no better than assuming none. In–Zn and In–Ga–Zn oxides read 0.45 to 0.75, and no oxide of Hf or Zr could be checked. Other temperatures are nearly unchecked, and the cold values can be much lower still, as Si₃N₄'s was at 100 K.", "at_300_k_w_per_m_k": 0.583, "along_x_y_and_z_at_300_k_w_per_m_k": [0.563, 0.576, 0.609], "by_temperature_w_per_m_k": {"100 K": 0.318, "150 K": 0.421, "200 K": 0.493, "250 K": 0.544, "300 K": 0.583, "400 K": 0.635, "500 K": 0.666, "600 K": 0.685}}, "dielectric_response": {"method": "Perturbation theory in r²SCAN+rVV10 by our DFT code, on a shifted 2×2×2 mesh, with the ions' part from the harmonic modes at Γ. One soft mode can dominate that part in a cell.", "known_error": "These weren't themselves checked against measurements. In 356 oxide cells both constants were a median 2% above those of a method in VASP, whose static constant erred by about 25% against measured oxides. That one was 1.6 to 1.8 times too high for five of nine films with much La or Zr, and only 0.4 to 0.6 of the four highest measured constants, those of Nb₂O₅, SrTa₂O₆, LaLuO₃ and a bismuth borate.", "electronic_dielectric_constant": 3.96, "static_dielectric_constant": 14.6, "mean_born_charges_e": {"Ge": 4.01, "O": -2.21, "Ta": 6.17, "Ti": 4.95, "W": 5.37}}, "run_times": ["r²SCAN+rVV10 relaxation, perturbation theory with a field and Allen–Feldman sums in our DFT code (101 atoms): 754 s on 16 vCPUs (AMD EPYC)."]}